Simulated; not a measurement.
{"material": "amorphous La₇₀Ta₃₀ oxide", "nominal_atomic_percent": {"La": 25.0, "O": 64.29, "Ta": 10.71}, "how_its_cells_were_made": "The learned potential PET-MAD-S 1.6 cooled 6 melts of about 101 atoms (starting temperature 4300 to 4500 K) at 95 to 99 K/ps, with its pressure corrected to DFT's, to 45% of their starting temperature, and then to 300 K in a few ps. VASP, in r²SCAN+rVV10 without spin, then relaxed each glass's atoms and volume at 0 K. Springs kept the hot anions from pairing. So fast a quench leaves more disorder than a real glass has, and the composition may really crystallise or unmix.", "cell": "Number 3 of 6. One cell's values scatter about the glass's.", "atoms_in_the_cell": {"La": 25, "O": 65, "Ta": 11}, "structure": {"method": "A learned potential's quench, last relaxed in r²SCAN+rVV10 by our DFT code.", "cubic_cell_side_angstrom": 11.597, "positions_angstrom": {"La": [[7.36, 7.8, 7.31], [11.59, 2.67, 6.87], [7.1, 10.31, 4.43], [3.44, 7.51, 8.07], [5.1, 6.35, 4.45], [11.14, 9.98, 7.1], [6.49, 3.69, 2.04], [10.49, 3.7, 3.11], [9.0, 9.83, 10.11], [10.07, 7.52, 4.34], [8.76, 3.6, 10.58], [10.43, 6.34, 8.46], [0.86, 4.33, 0.04], [8.13, 1.24, 7.77], [5.74, 4.15, 7.78], [2.52, 9.42, 4.98], [11.3, 0.98, 9.83], [1.52, 5.81, 5.33], [5.12, 1.52, 10.14], [1.53, 0.88, 1.45], [5.25, 9.46, 10.42], [4.42, 1.31, 4.58], [7.25, 7.88, 1.78], [1.04, 9.11, 11.39], [3.7, 6.53, 1.17]], "O": [[6.62, 5.7, 6.14], [10.89, 1.06, 2.74], [8.35, 6.64, 0.02], [3.47, 8.74, 0.46], [0.61, 11.07, 4.87], [9.19, 6.26, 6.27], [2.83, 9.16, 9.66], [3.92, 3.26, 9.12], [7.3, 8.23, 9.63], [5.82, 6.04, 2.28], [5.83, 9.85, 2.41], [7.51, 3.21, 6.44], [6.29, 1.65, 0.6], [10.33, 4.94, 1.21], [1.17, 3.11, 9.44], [4.01, 11.44, 8.65], [6.2, 0.75, 3.23], [8.09, 4.66, 3.75], [2.1, 9.7, 7.23], [3.43, 5.03, 7.17], [1.93, 3.4, 4.73], [10.79, 11.09, 0.33], [3.41, 7.41, 5.76], [1.8, 10.21, 1.74], [10.04, 3.78, 5.52], [8.41, 11.5, 2.11], [9.99, 0.96, 5.69], [9.59, 9.99, 4.47], [10.52, 8.01, 10.62], [0.36, 10.08, 9.32], [5.58, 1.21, 6.85], [11.33, 5.74, 3.9], [4.82, 10.56, 5.6], [6.52, 11.33, 9.13], [7.29, 10.42, 6.74], [5.69, 7.38, 11.55], [9.72, 7.77, 1.95], [9.98, 2.65, 8.52], [5.47, 6.32, 8.92], [11.17, 2.17, 0.29], [10.59, 5.28, 10.4], [8.1, 5.59, 8.98], [7.17, 10.18, 0.2], [8.89, 1.06, 10.86], [3.38, 11.09, 3.45], [7.24, 8.04, 4.29], [4.63, 11.2, 0.63], [4.78, 3.66, 3.77], [0.77, 4.9, 7.48], [0.69, 6.8, 0.64], [3.79, 8.31, 3.06], [3.19, 4.29, 1.08], [9.73, 11.31, 8.47], [3.31, 1.91, 2.53], [1.09, 0.58, 7.81], [0.37, 8.04, 5.6], [5.21, 9.03, 7.93], [6.62, 4.66, 11.27], [2.97, 5.65, 3.39], [2.39, 5.76, 9.84], [1.97, 0.18, 10.6], [9.55, 8.46, 7.9], [6.9, 2.67, 9.23], [8.76, 2.67, 1.53], [1.06, 3.32, 2.19]], "Ta": [[6.48, 11.56, 1.43], [2.4, 4.35, 8.67], [5.51, 10.93, 7.36], [2.81, 3.72, 2.99], [10.32, 6.7, 0.47], [10.57, 11.57, 4.27], [8.33, 4.65, 5.59], [2.17, 10.85, 8.83], [3.77, 9.89, 1.99], [6.83, 6.34, 10.33], [9.63, 0.97, 0.98]]}}, "density": {"method": "The volume that VASP's r²SCAN+rVV10 gave after the learned potential's quench.", "known_error": "It was 4% from the measured density (root mean square) in 45 oxide glasses and dense films.", "g_per_cm3": 6.92}, "thermal_conductivity": {"method": "Calculated by the harmonic theory of Allen and Feldman, in r²SCAN+rVV10 without spin, by our plane-wave PAW DFT code. That relaxed the cell's atoms again at its volume, to 0.003 eV/Å, and found its force constants by perturbation theory, at 500 eV and Γ. They were interpolated to 4×4×4 wavevectors, with the long-ranged forces of the Born charges. A mode's diffusivity sums its couplings to the others by the heat flux, and we gave that sum's delta function a Gaussian's standard deviation of 0.89 meV, which is four spacings of the lower half of the modes. The modes have Bose–Einstein statistics, and the structure is frozen at every temperature. Anharmonicity, the long free paths of sound waves, any electrons' heat and a film's interfaces are left out.", "known_error": "It usually reads low, and it failed its check on films. For about 55 bulk oxide glasses at room temperature, it gave a median 0.8 of the measured value, and 0.65 to 1.1 for eight in ten. About a quarter of those were measured as diffusivities, which we multiplied by our own heat capacities. For 19 oxide and nitride films the median was 0.8 too, but that range was 0.5 to 1.6, and it predicted the changes between one laboratory's films no better than assuming none. In–Zn and In–Ga–Zn oxides read 0.45 to 0.75, and no oxide of Hf or Zr could be checked. Other temperatures are nearly unchecked, and the cold values can be much lower still, as Si₃N₄'s was at 100 K.", "at_300_k_w_per_m_k": 0.676, "along_x_y_and_z_at_300_k_w_per_m_k": [0.676, 0.676, 0.677], "by_temperature_w_per_m_k": {"100 K": 0.375, "150 K": 0.495, "200 K": 0.579, "250 K": 0.636, "300 K": 0.676, "400 K": 0.724, "500 K": 0.75, "600 K": 0.766}}, "dielectric_response": {"method": "Perturbation theory in r²SCAN+rVV10 by our DFT code, on a shifted 2×2×2 mesh, with the ions' part from the harmonic modes at Γ. One soft mode can dominate that part in a cell.", "known_error": "These weren't themselves checked against measurements. In 356 oxide cells both constants were a median 2% above those of a method in VASP, whose static constant erred by about 25% against measured oxides. That one was 1.6 to 1.8 times too high for five of nine films with much La or Zr, and only 0.4 to 0.6 of the four highest measured constants, those of Nb₂O₅, SrTa₂O₆, LaLuO₃ and a bismuth borate.", "electronic_dielectric_constant": 4.26, "static_dielectric_constant": 23.9, "mean_born_charges_e": {"La": 4.18, "O": -2.55, "Ta": 5.6}}, "run_times": ["r²SCAN+rVV10 relaxation, perturbation theory with a field and Allen–Feldman sums in our DFT code (101 atoms): 800 s on 16 vCPUs (AMD EPYC)."]}